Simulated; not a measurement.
{"formula": "LaFeO3", "space_group": "Imma", "property": "band gap", "method": {"name": "HSE06, without phonons or spin–orbit coupling", "program": "dft", "known_error": "In our tests on 44 magnetic insulators of 3d metals, HSE06 missed the measured gap, mostly an edge of absorption, by 0.7 eV on average, and was usually too wide."}, "notes": ["Excitations within a partly filled d shell can absorb light far below this gap.", "Coordinates of k are in the reciprocal axes of the conventional cell.", "The remaining notes are on the crystal's structure and ground state.", "r²SCAN+U can choose the wrong magnetic order, or give one to a crystal that really has none."], "structure": {"cell": {"a": 5.538, "b": 7.853, "c": 5.597}, "sites": [["La", "4e", 0, 0.25, 0.4915], ["Fe", "4a", 0, 0, 0], ["O", "4e", 0, 0.25, 0.9167], ["O", "8g", 0.25, 0.0458, 0.25]], "relaxed_in": "r²SCAN+U (U = 2.5 eV on Fe)", "starting_structure": "a calculated one from the Open Quantum Materials Database"}, "values": {"band_gap_eV": 3.68, "gap_type": "direct", "valence_top_at": "zone-boundary point k = (0, 0.5, 0.5)", "conduction_bottom_at": "zone-boundary point k = (0, 0.5, 0.5)", "least_direct_gap_eV": 3.68, "sizes_of_the_largest_moments_within_atomic_spheres_μB": {"Fe": 3.97}}, "measured": ["Measured on LaFeO3 (Pnma): ordered moment 4.6 μB (for Fe).", "Measured on LaFeO3 (orthorhombic perovskite, Pnma): ordered moment 4.6 μB (for Fe).", "Measured on LaFeO3 (Pnma): ordered moment 4.65 μB (for Fe, 43 K, neutron powder diffraction)."], "ground_state": {"method": "r²SCAN+U", "program": "dft", "energy_above_hull_meV_per_atom": 0, "band_gap_eV": 2.7, "magnetic_order": "antiferromagnetic"}, "run_times": {"this_property": ["HSE06 single point with band energies (10 atoms, 4×4×4 k-mesh, bands at 5 k-points, spin-polarised): 24 s on 16 vCPUs (AMD EPYC)."]}}